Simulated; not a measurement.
{"formula": "Ca3AlN3", "space_group": "P2_1/c", "property": "point defect", "of": {"defect": "Ca on Al's site"}, "method": {"name": "r²SCAN supercell at one k-point, searched from several starting structures in PBEsol, relaxed in VASP, given its energies by single points in our DFT code, corrected for its size, and set against HSE06's band edges", "program": "VASP 6.6.1 for the supercells' structures, with our DFT code for their energies, our DFT code for the band edges and the permittivity, and pydefect 0.10.1 for the correction", "known_error": "This sort of defect wasn't checked systematically, but donors' levels deeper than 0.1 eV were 0.4 eV from measured ones on average, and anion vacancies' 0.6 eV, and localised holes were up to 0.8 eV too deep; formation energies were 0.5 eV off for Schottky and Frenkel pairs, nearly all in halides, and a like calculation of neutral oxygen vacancies was 0.8 eV off. All those tests but the oxygen vacancies' had VASP's energies for the supercells, and not our DFT code's. The cells weren't relaxed again in our DFT code, which would usually change the energies only slightly. A capture's relaxation and emission peak are more sensitive to that."}, "notes": ["Charges from +3 to −1 were calculated, in a supercell of 112 atoms whose images lie 12.2 Å apart. There, at one mean-value k-point, away from Γ, VASP relaxed 17 defect structures with PBEsol, and then, with r²SCAN, the best at each charge that the defect held. A relaxation stops, often at its first step in the second functional, once it is predicted to gain under 4 meV more in the first or 8 meV in the second, and that gain is counted. One that runs out of steps may have up to 50 meV left. The size correction (after Kumagai and Oba) uses a static permittivity of 15 to 22 by axis.", "The remaining notes are on the crystal's structure and ground state.", "The gap in r²SCAN is typically 20 to 30% too narrow, by our tests."], "caution": "Some of these results are doubtful; see the notes after them.", "values": {"host_band_gap_eV": 3.64, "stable_charges": null, "transition_levels": [{"charges": "+3/0", "above_valence_band_eV": null, "below_conduction_band_eV": null}, {"charges": "0/-1", "above_valence_band_eV": null, "below_conduction_band_eV": null}], "formation_energy_with_fermi_level_at_valence_band_top_eV": {"+3": null, "+2": null, "+1": null, "0": 2.75, "-1": 3.54}, "formation_energy_with_fermi_level_in_mid_gap_eV": 1.72, "growth_for_these_energies": {"favours_the_defect": "most", "chemical_potentials_from_elements_at_0_K_eV": {"Ca": -0.9, "Al": -2.67}, "in_equilibrium_with": ["N₂ gas at 1000 K and 1 bar", "solid Ca₃N₂ from the Materials Project"]}, "opposite_growth": {"chemical_potentials_from_elements_at_0_K_eV": {"Ca": -0.51, "Al": -1.91}, "in_equilibrium_with": ["solid Ca₃Al₂N₄ from the Materials Project", "solid Ca₂N from the Materials Project"], "adds_to_formation_energy_eV": 0.37}, "unpaired_electrons": {"+3": null, "0": 1, "-1": 0}, "capture_of_a_carrier": {"charge_before": 0, "captures": "electron", "zero_phonon_line_eV": 2.86, "relaxation_energy_eV": 0.55, "mean_phonon_energy_meV": 52, "huang_rhys_factor": 10.5, "classical_barrier_to_nonradiative_capture_eV": 2.41, "emission_peak_if_radiative_eV": 2.3, "emission_width_at_300_K_eV": 0.46}}, "structure": {"cell": {"a": 6.854, "b": 6.099, "c": 9.761, "beta": 93.83}, "sites": [["Ca", "4e", 0.076, 0.1419, 0.1495], ["Ca", "4e", 0.3529, 0.7175, 0.8047], ["Ca", "4e", 0.3729, 0.2069, 0.9238], ["Al", "4e", 0.1601, 0.5904, 0.0601], ["N", "4e", 0.1033, 0.0389, 0.3823], ["N", "4e", 0.2585, 0.6242, 0.5288], ["N", "4e", 0.3397, 0.0685, 0.6762]], "relaxed_in": "r²SCAN", "starting_structure": "a calculated one from the Materials Project"}, "ground_state": {"method": "r²SCAN", "program": "our DFT code", "energy_above_hull_meV_per_atom": 0, "magnetic_order": "none"}, "notes_on_the_results": {"notes": ["Aligned by the mean electrostatic potential, HSE06's valence-band top lies 0.52 eV below r²SCAN's, and its conduction-band bottom 0.01 eV above r²SCAN's, whose gap is 3.10 eV with the supercell's settings. Unless it is said below, a deep level stays put while those edges move, so its depth changes by that edge's shift.", "The formation energies and levels are from single points in our DFT code with r²SCAN, at the same k-point, on the structures that VASP relaxed: the perfect cell's and the defect's at charges of +3, +2, +1, 0 and −1, and also as the trapped hole distorts it. The elements' energies are our DFT code's too, as the chemical potentials are. The structures, the spins, the orbitals that decide which states count and the relaxation that follows a capture are VASP's. So are r²SCAN's own gap and band edges above, and the energy by which the perfect crystal traps a carrier, which therefore compares only roughly with the energies here.", "At the level (0/−1) the hole is localised on a single N (one with 6 Ca neighbours). Its energy is taken from the orbital that it empties, in the distorted cell with that orbital filled, since r²SCAN would spread it out, and moves with the valence-band top from r²SCAN to HSE06.", "At a charge of −1, it has 4 N at 2.21 to 2.26 Å, where Al had 4 N at 1.88 to 1.95 Å. At a charge of +3, with two unpaired electrons and 75% of the atoms' spin on two N, it has 4 N at 2.14 to 2.30 Å, where Al had 4 N at 1.88 to 1.95 Å, and lies 0.7 Å off the site, and one N atom has moved 1.6 Å off its site, and two N have formed a bond of 1.32 Å. At a charge of 0 the defect has the localised hole. 60% of its orbital is on one N, with 18% in all on two Ca nearby. The N's 6 bonds to Ca, of 2.23 to 3.00 Å, change by between −0.06 and +0.10 Å.", "At a charge of 0 the defect can capture an electron from the conduction-band bottom, which frees 2.86 eV. The atoms then move, by 1.8 amu^½ Å in mass-weighted distance, and give 0.55 eV to phonons, so the emission peaks at 2.30 eV. Of that relaxation, 0.21 eV is the correction for the cell's size, mostly for the ions' polarisation beyond it. The motion and its forces are only those within the cell. By the forces that set off that motion, the phonons' mean energy is 52 meV, and so the Huang–Rhys factor is 11. That makes the band 0.40 eV wide at half its height in the cold, and 0.46 eV at 300 K. The two states' parabolas cross 2.4 eV up, which is the classical barrier to capture without light. Any error in HSE06's gap passes into these energies. Stiff modes rule the phonons' mean energy, so the Huang–Rhys factor is a lower bound. In our tests in GaN, this method's emission peaks were 0.15 to 0.9 eV too low.", "By this method a hole also traps itself in the perfect crystal, by 0.31 eV, so no more than the rest of its depth binds it to the defect.", "N₂ is taken as no richer than at 1000 K and 1 bar, and all else is at 0 K. With the Fermi level less than 0.10 eV below the conduction-band bottom its energy is below zero, so it would form until it had pushed the Fermi level back. The supercell's shape and volume were held, and the strain around this Ca reaches its images, so the formation energies may be too high or too low.", "By this method, the last hole at a charge of +3 is bound hardly more deeply, if at all, than one that traps itself in the perfect crystal, which gains 0.31 eV with its self-interaction avoided. So it may belong or pass to the host, and that charge may not be stable. Each charge's spin was chosen at a k-point that splits degenerate levels, and in PBEsol unless another came close there, so a higher one may be the true one. Only the nearest neighbours are listed, so longer bonds may be left out. HSE06 often makes so wide a gap too narrow, by a few tenths of an eV or, in the widest, by over 2 eV, so levels may lie further from one edge or both than is given, and one just inside the true gap may be missed. The edges' error also passes into the formation energies of charged states, and of those with a shallow or localised carrier.", "With two or more holes, this defect may have a lower structure than the search found, since the atoms around it can then bond or move in more ways than were tried. So the values that this is likeliest to change aren't given, and the others are for the structures that were found."]}, "run_times": {"this_property": ["Our DFT code, r²SCAN single point (28 atoms, 24 k-points): 16 s on 4 vCPUs (AMD EPYC).", "Our DFT code, HSE06 single point with band energies (28 atoms, 18 k-points, bands at 6 k-points): 2.1 min on 16 vCPUs (AMD EPYC).", "Our DFT code, r²SCAN single point with band energies (28 atoms, 48 k-points, bands at 4 k-points): 11 s on 16 vCPUs (AMD EPYC).", "Our DFT code, r²SCAN DFPT Γ-point phonons, permittivity and Born charges with their ground state (28 atoms, 24 k-points, further k-points of its own for the field's response): 81 s on 16 vCPUs (AMD EPYC).", "pydefect, finite-size charge corrections, 27 runs: 2 to 4 s each on 4 vCPUs, summing to 70 s.", "Our DFT code, r²SCAN single point, 7 runs (112 atoms, 1 k-point): from 34 s to 2.1 min (spin-polarised, charged cell) on 4 vCPUs (Intel Xeon), summing to 10 min.", "Our DFT code, r²SCAN single point with band energies (28 atoms, 48 k-points, bands at 14 k-points): 60 s on 4 vCPUs (Intel Xeon).", "Its runs, timed or not, include those on the perfect crystal, and any on an element, but not those behind its hull of competing phases."]}}